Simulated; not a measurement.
{"defect": "a vacancy of O", "place": "4.6 Å into the amorphous SiO₂ from interface 2, amorphous La₂O₃ over amorphous SiO₂", "stack": "amorphous La₂O₃ on amorphous SiO₂", "series": ["the O vacancy in a stack of amorphous La₂O₃ on amorphous SiO₂, by its depth at interface 2, amorphous La₂O₃ over amorphous SiO₂"], "model": "The clean cell has 195 atoms and is 11.0 × 11.0 Å in the plane. It repeats 13 Å of amorphous La₂O₃ and 13 Å of amorphous SiO₂, with no vacuum. The periodic stack has 13 Å of amorphous La₂O₃ and 13 Å of amorphous SiO₂, with two abrupt interfaces and no hydrogen. Both glasses were melted and quenched together, with walls to keep their cations from mixing, on the learned potential NEP89, and then annealed on the learned potential PET-MAD, while a restraint kept the layers from polarising along the normal. This one was chosen from 8 that r²SCAN relaxed, by their energies, gaps, built-in fields and odd coordinations. r²SCAN aged it by keeping whichever of 280 local disturbances lowered it, and relaxed its atoms and its period at a fixed area. It is one model of many possible local structures.", "method": "Plane-wave PAW DFT in our DFT code, with waves that fade out about a cutoff of 510 eV and end at 561, the one k-point (¼, ¼, ¼) and 0.01 eV of Gaussian smearing. The meta-GGA r²SCAN and the screened hybrid HSE06 each relaxed all the atoms, at a fixed lattice. The learned potential PET-MAD, which knows no charge, relaxed 48 starts near this site and proposed 12 forms. Rough neutral single points, and then the relaxed states' orbitals, suggested which charges could be stable with the Fermi level between about -1.6 and 5.3 eV on HSE06's scale below. No charge past ±4 was tried, nor past ±2 in a cell that differs from the clean one only by an O atom or an added H. r²SCAN relaxed the likeliest forms, and some that were built by rule, with the charge +2, +1, 0, −1 or −2. In each charge that it held, it also relaxed any new form among the lowest two that another learned potential found from those forms and 32 or more distortions. That search had two rounds, whose starts and forms are counted together, repeats included. The second had more and other distortions, and handed up to twice as many forms to r²SCAN. In the end each charge's Gaussian was moved across the layers from the defect's centre, by its fitted dipole over that charge and by 4 Å at most. The dipole was fitted again there, and that correction is the one used unless it gave a lower energy. The forms were then ranked again. HSE06 relaxed the lowest of them and further starts, with the charge +2, +1, 0, −1 or −2. Each charge's lowest state was then solved again, in every functional, with a free spin and a search for lower electronic states. A charge counts only if it stays at the defect. Its periodic images are removed by this study's own solution of Komsa and Pasquarello's model, with a Gaussian charge and a fitted dipole between layers of calculated permittivity, lined up at the far atoms. As a check, HSE06 relaxed each state again in a cell of twice the area, without that search. A layer's band edges are calculated apart, in the same functional on a k-mesh, and lined up by the potential at its inner atoms. They are the bulk material's, and lack a thin layer's confinement, though a monolayer's are those of the lone sheet. A crystal's have r²SCAN's shift from spin–orbit coupling, which nothing else has, and a glass's lie in the tails of its bands. No energy has vibrations or temperature.", "known_errors": "Against 10 measured levels of dangling bonds at Si and SiC under SiO₂, HSE06 was 0.58 eV off on average (28% of the gap). That failed our check, as it did no better between like cases than predicting no change. On Si its +1/0 levels were on average 0.31 eV too low (28%), and its 0/−1 levels 0.13 eV too high (12%). On SiC those of a C adatom over a second-layer C, which may not be the measured centre, were 2.01 eV too high (62%). Against 46 measured levels of main-group defects in bulk crystals, placed in the middle of such stacks' channels, HSE06 gave a value for 43, and was 0.13 eV off on average (7% of the gap). That missed our marks, but beat predicting no change between like cases. Against 24 measured levels of transition metals placed likewise, HSE06 was 0.18 eV off on average (13% of the gap). That passed our check. Against 9 measured levels in insulators, which are less surely assigned, HSE06 gave a value for 7, and was 0.54 eV off on average (8% of the insulator's calculated gap), mostly too low. That missed our marks, but beat predicting no change between like cases. Against 36 measured valence offsets at insulators, HSE06 was 0.73 eV off on average (36% of their size), mostly too low. That missed our marks, but beat predicting no change between like cases. HSE06's isotropic hyperfine couplings were a median of 22% from 9 measured ones. That missed our marks, but beat predicting no change between like cases. A 4×4 k-mesh moved r²SCAN's formation energies of seven defects by up to 0.03 eV (about 1%) in a stack on Si that is 12 Å wide, and a Si vacancy's by 0.18 eV (about 5%) in one of 11 Å. The search for forms had one round unless the method says two, and it can miss a lower one, above all in a glass. After one round, a harder search put some charge over 0.1 eV lower in r²SCAN in 18 of 70 random defects, by 0.55 eV on average (19% of those formation energies) and up to 1.3. After two, a third round did so in 8 of 50 others, by 0.47 eV on average (23% of those formation energies) and up to 1.0. A state with fewer than two unpaired electrons had our DFT code's light search for lower electronic states, and its standard one lowered none of 180 such states. In 139 defects, VASP's r²SCAN levels on the same structures differed by 0.02 eV on average (0.8% of the first layer's HSE06 gap).", "notes": ["In HSE06's charge +2 every held start rebonded, so that the defect left the site at which it was made, or spread into the glass. A level to a charge that stayed includes that rearrangement, which needn't be undone when the carrier returns.", "In HSE06 these atoms have left their sites in the clean stack, by up to 1.5 Å: in charge +1, O194. The energies and levels of such a charge include that rearrangement.", "In HSE06's charge +1 the stack has rebonded well beyond the defect, and an atom over 5 Å away has moved by over 1 Å. Its energy and levels include that rearrangement.", "In HSE06's charge +2 and +1 the atoms that have moved or rebonded reach nearly or right across the cell, so that form may need its own periodic images. ", "The defect may have further levels in its own layer's wider gap, since a charge whose orbital lies in the bands of amorphous La₂O₃ can't be kept on it here.", "At a level outside the gap of amorphous La₂O₃, one of the two charges would in time give its carrier to those bands. It stays at the defect here, since this thin cell's gap is wider or its own atoms hold it.", "In the cell of twice the area, the stack rearranged far from the defect in charge −1 and −2, so that gives no check."], "conventions": "Edges, levels and orbitals count from each functional's own valence edge of amorphous La₂O₃, where that layer comes nearest to the defect. A formation energy has the Fermi level there, and exchanges atoms with O₂ molecules. Atoms keep their numbers in the clean stack. The near atoms' places count from the defect's centre, with z across the layers. Each is at its periodic image nearest that, so a bond may cross the cell's edge. An IAO charge is an atom's charge in our DFT code's intrinsic atomic orbitals. A distortion includes any shift of whole layers against each other, which so small a cell can exaggerate.", "the_site_in_the_clean_stack_in_HSE06": {"atoms": [{"atom": "O141", "bonds_angstrom": ["Si 1.582", "Si 1.607"], "bond_angles_degrees": [165.6], "iao_charge": -0.92}], "distances_between_its_neighbours_angstrom": [3.16]}, "band_edges_eV": {"HSE06": {"amorphous La₂O₃": {"valence": 0.0, "conduction": 4.72}, "amorphous SiO₂": {"valence": -2.21, "conduction": 5.26}}, "HISS": {"amorphous La₂O₃": {"valence": 0.0, "conduction": 5.35}, "amorphous SiO₂": {"valence": -2.5, "conduction": 6.04}}, "TASK": {"amorphous La₂O₃": {"valence": 0.0, "conduction": 4.85}, "amorphous SiO₂": {"valence": -2.27, "conduction": 6.23}}, "r²SCAN": {"amorphous La₂O₃": {"valence": 0.0, "conduction": 3.73}, "amorphous SiO₂": {"valence": -2.04, "conduction": 4.32}}}, "lowest held charges as the Fermi level rises through the gap of amorphous La₂O₃": {"HSE06": ["+2", "0", "−2"], "HISS": ["+2", "0", "−2"], "TASK": ["+2", "0", "−2"], "r²SCAN": ["+2", "0"]}, "charge_transition_levels": [{"charges": "+2/+1", "eV": {"HSE06": 6.67, "HISS": 7.41, "TASK": 6.08, "r²SCAN": 5.93}, "against amorphous La₂O₃": {"over the conduction edge": ["HSE06", "HISS", "TASK", "r²SCAN"]}, "in_HSE06": {"both_charges_can_be_the_lowest": false, "note": "The two charges differ in their bonds, so the distortion and any relaxation energy include that rebonding, which may have a barrier.", "from the edges of amorphous La₂O₃, eV": {"over_valence": 6.67, "under_conduction": -1.95}, "from the edges of amorphous SiO₂, eV": {"over_valence": 8.88, "under_conduction": -1.41}}}, {"charges": "+2/0", "eV": {"HSE06": 3.34, "HISS": 3.95, "TASK": 2.6, "r²SCAN": 2.6}, "against amorphous La₂O₃": {"in the gap": ["HSE06", "HISS", "TASK", "r²SCAN"]}, "in_HSE06": {"both_charges_can_be_the_lowest": true, "note": "The two charges differ in their bonds, so the distortion and any relaxation energy include that rebonding, which may have a barrier.", "from the edges of amorphous La₂O₃, eV": {"over_valence": 3.34, "under_conduction": 1.38}, "from the edges of amorphous SiO₂, eV": {"over_valence": 5.55, "under_conduction": 1.92}}}, {"charges": "+1/0", "eV": {"HSE06": 0.01, "HISS": 0.49, "TASK": -0.89, "r²SCAN": -0.74}, "against amorphous La₂O₃": {"in the gap": ["HSE06", "HISS"], "under the valence edge": ["TASK", "r²SCAN"]}, "in_HSE06": {"both_charges_can_be_the_lowest": false, "note": "The two charges differ in their bonds, so the distortion and any relaxation energy include that rebonding, which may have a barrier.", "from the edges of amorphous La₂O₃, eV": {"over_valence": 0.01, "under_conduction": 4.71}, "from the edges of amorphous SiO₂, eV": {"over_valence": 2.22, "under_conduction": 5.25}, "at the fixed atoms of charge +1": {"vertical_level_eV": 4.52, "relaxation_energy_eV": 4.51}}}, {"charges": "0/−1", "eV": {"HSE06": 4.68, "HISS": 5.26, "TASK": 4.52, "r²SCAN": 3.86}, "against amorphous La₂O₃": {"in the gap": ["HSE06", "HISS", "TASK"], "over the conduction edge": ["r²SCAN"]}, "in_HSE06": {"both_charges_can_be_the_lowest": false, "note": "The two charges differ in their bonds, so the distortion and any relaxation energy include that rebonding, which may have a barrier.", "from the edges of amorphous La₂O₃, eV": {"over_valence": 4.68, "under_conduction": 0.04}, "from the edges of amorphous SiO₂, eV": {"over_valence": 6.89, "under_conduction": 0.58}, "at the fixed atoms of charge −1": {"vertical_level_eV": 2.47, "relaxation_energy_eV": 2.21}}}, {"charges": "0/−2", "eV": {"HSE06": 4.61, "HISS": 5.23, "TASK": 4.42}, "against amorphous La₂O₃": {"in the gap": ["HSE06", "HISS", "TASK"]}, "in_HSE06": {"both_charges_can_be_the_lowest": true, "note": "The two charges differ in their bonds, so the distortion and any relaxation energy include that rebonding, which may have a barrier.", "from the edges of amorphous La₂O₃, eV": {"over_valence": 4.61, "under_conduction": 0.11}, "from the edges of amorphous SiO₂, eV": {"over_valence": 6.82, "under_conduction": 0.65}}}, {"charges": "−1/−2", "eV": {"HSE06": 4.54, "HISS": 5.19, "TASK": 4.32}, "against amorphous La₂O₃": {"in the gap": ["HSE06", "HISS", "TASK"]}, "in_HSE06": {"both_charges_can_be_the_lowest": false, "note": "The two charges differ in their bonds, so the distortion and any relaxation energy include that rebonding, which may have a barrier.", "from the edges of amorphous La₂O₃, eV": {"over_valence": 4.54, "under_conduction": 0.18}, "from the edges of amorphous SiO₂, eV": {"over_valence": 6.75, "under_conduction": 0.72}, "at the fixed atoms of charge −2": {"vertical_level_eV": 2.69, "relaxation_energy_eV": 1.85}}}], "U = E(q+1) + E(q−1) − 2E(q), in eV, by q": {"0": {"HSE06": 4.67, "HISS": 4.76, "TASK": 5.42, "r²SCAN": 4.59}, "−1": {"HISS": -0.06, "TASK": -0.21}}, "charge_states": [{"charge": "+2", "formation_energy_eV": {"HSE06": -1.59, "HISS": -2.38, "r²SCAN": 0.1}, "in_HSE06": {"net_spin_moment_mu_B": 0, "atoms": [{"atom": "Si118", "bonds_angstrom": {"O59": 1.571, "O194": 1.617, "O50": 1.622, "O169": 1.636}, "bond_angles_degrees": [104.0, 108.0, 108.6, 108.9, 110.8, 116.1], "iao_charge": 1.83, "iao_charge_in_the_clean_stack": 1.82}, {"atom": "Si119", "bonds_angstrom": {"O152": 1.592, "O59": 1.611, "O192": 1.616, "O44": 1.617}, "bond_angles_degrees": [106.2, 107.4, 108.1, 108.9, 109.0, 117.0], "iao_charge": 1.86, "iao_charge_in_the_clean_stack": 1.85}, {"atom": "La6", "bonds_angstrom": {"O137": 2.304, "O39": 2.354, "O76": 2.46, "O176": 2.485, "O53": 2.506, "O154": 2.664}, "iao_charge": 1.2, "iao_charge_in_the_clean_stack": 1.23}, {"atom": "O188", "bonds_angstrom": {"Si108": 1.628, "La9": 2.305, "La14": 2.622}, "bond_angles_degrees": [104.0, 105.8, 149.0], "iao_charge": -0.84, "iao_charge_in_the_clean_stack": -0.86}, {"atom": "La8", "bonds_angstrom": {"O153": 2.263, "O132": 2.296, "O81": 2.367, "O178": 2.375, "O66": 2.431}, "iao_charge": 1.01, "iao_charge_in_the_clean_stack": 1.1}, {"atom": "O56", "bonds_angstrom": {"La22": 2.306, "La30": 2.368, "La10": 2.392}, "bond_angles_degrees": [95.4, 111.8, 119.0], "iao_charge": -0.72, "iao_charge_in_the_clean_stack": -0.73}, {"atom": "O168", "bonds_angstrom": {"La12": 2.399, "La3": 2.437, "La11": 2.543, "La19": 2.597}, "bond_angles_degrees": [94.8, 95.3, 98.6, 108.3, 114.4, 138.1], "iao_charge": -0.75, "iao_charge_in_the_clean_stack": -0.77}, {"atom": "O195", "bonds_angstrom": {"La16": 2.337, "La18": 2.494, "La22": 2.537, "La3": 2.741, "La11": 3.047}, "iao_charge": -0.75, "iao_charge_in_the_clean_stack": -0.72}], "distances_across_the_defect_angstrom": {"Si118–Si119": 3.17}, "new_bonds_angstrom": {"La2–O137": 2.8, "La6–O176": 2.49, "La8–O81": 2.37, "La9–O49": 2.67, "La9–O139": 2.38, "La9–O188": 2.31, "La10–O51": 2.7, "La11–O195": 3.05, "La13–O184": 2.94, "La14–O188": 2.62, "La18–O195": 2.49, "La19–O168": 2.6, "La21–O50": 2.71, "La21–O52": 2.72, "La21–O160": 2.76, "La29–O87": 2.44, "La29–O160": 2.73, "La30–O159": 2.9, "La32–O86": 2.38, "La34–O62": 2.65, "O57–Si104": 1.66, "O59–Si119": 1.61, "Si118–O194": 1.62}, "broken_bonds_angstrom": {"La6–O188": 4.2, "La8–O56": 4.45, "La8–O168": 3.48, "La8–O195": 4.49, "La9–O51": 4.51, "La9–O83": 4.57, "La9–O160": 4.18, "La9–O182": 3.73, "La10–O195": 4.74, "La14–O51": 3.68, "La16–O87": 4.55, "La20–O178": 3.66, "La21–O159": 3.96, "La21–O194": 3.85, "La22–O137": 3.47, "La23–O81": 3.2, "La26–O52": 3.72, "La27–O55": 3.43, "La29–O137": 3.42, "La29–O194": 5.06, "La30–O174": 3.26, "La30–O176": 4.26, "La32–O159": 3.68, "La32–O188": 3.88, "La35–O139": 3.81, "O59–Si104": 4.11}, "largest_move_of_a_host_atom_angstrom": {"within 5 Å": 2.81, "beyond": 2.95}, "included_correction_for_periodic_images_eV": 0.08, "near_atoms_angstrom": {"O59": [-0.13, -0.12, 0.05], "Si119": [0.66, -0.31, -1.34], "Si118": [-0.88, -0.25, 1.43], "O152": [0.95, 1.12, -1.97], "O192": [2.08, -1.02, -1.04], "O44": [-0.35, -1.09, -2.33], "O50": [-0.63, 1.11, 2.28], "O194": [-0.32, -1.5, 2.27], "O169": [-2.49, -0.51, 1.35], "O72": [-2.1, 0.9, -2.14], "O68": [2.87, -0.76, 1.46], "Si96": [-1.68, -0.41, -2.99], "Si95": [3.37, -0.78, -0.09], "O67": [0.68, 3.27, 1.27], "Si92": [0.16, 2.53, 2.61], "O171": [-2.36, 2.89, -0.45], "Si104": [2.56, -1.45, 2.86], "Si98": [-3.43, -1.72, 1.85], "O154": [1.91, -5.05, 4.27], "La30": [5.28, 0.61, 4.77], "La9": [-1.64, 5.23, 4.8], "O53": [-5.25, -3.25, 4.48], "La6": [3.76, -3.94, 5.84], "O137": [2.49, -2.57, 7.19], "O188": [-3.79, 4.7, 5.43], "Si108": [-5.18, 3.89, 5.14], "La22": [3.06, 0.76, 7.94], "O176": [4.53, 4.71, 5.64], "O56": [5.02, -0.05, 7.03], "La10": [-3.89, 0.86, 7.77], "O39": [2.49, -5.36, 7.22], "O76": [-5.33, -3.58, 7.34], "O81": [-3.26, 3.33, 8.82], "La16": [4.07, -2.67, 9.01], "La14": [-3.98, 5.37, 7.96], "O195": [3.23, -0.72, 9.99], "O132": [3.84, 2.35, 9.55], "La18": [0.99, -1.52, 10.72], "O178": [-4.28, 0.59, 10.13], "La11": [1.94, 1.84, 11.01], "La8": [-5.05, 2.83, 10.29], "O66": [5.24, 5.02, 9.51], "La12": [2.57, -0.24, -12.08], "La3": [5.41, -0.43, 11.64], "O168": [3.87, 1.22, 12.56], "La19": [3.98, 3.55, -12.33], "O153": [-5.02, 3.83, 12.32]}}}, {"charge": "+1", "formation_energy_eV": {"HSE06": 5.08, "HISS": 5.03, "r²SCAN": 6.03}, "in_HSE06": {"net_spin_moment_mu_B": 1, "atoms": [{"atom": "Si118", "bonds_angstrom": {"O59": 1.595, "O50": 1.601, "O169": 1.601, "O194": 1.682}, "bond_angles_degrees": [101.9, 103.7, 108.2, 109.8, 116.0, 116.0], "iao_charge": 1.78, "iao_charge_in_the_clean_stack": 1.82}, {"atom": "Si119", "bonds_angstrom": {"O152": 1.605, "O192": 1.637, "O44": 1.639}, "bond_angles_degrees": [105.5, 106.9, 115.3], "iao_charge": 1.4, "iao_charge_in_the_clean_stack": 1.85}, {"atom": "La6", "bonds_angstrom": {"O76": 2.331, "O53": 2.378, "O137": 2.408, "O39": 2.451, "O154": 2.52, "O176": 2.783}, "iao_charge": 1.23, "iao_charge_in_the_clean_stack": 1.23}, {"atom": "O188", "bonds_angstrom": {"Si108": 1.612, "La9": 2.496, "La32": 2.698}, "bond_angles_degrees": [95.1, 104.6, 136.9], "iao_charge": -0.88, "iao_charge_in_the_clean_stack": -0.86}, {"atom": "La8", "bonds_angstrom": {"O153": 2.285, "O132": 2.306, "O66": 2.414, "O178": 2.441, "O81": 2.565, "O56": 3.142}, "iao_charge": 1.1, "iao_charge_in_the_clean_stack": 1.1}, {"atom": "O168", "bonds_angstrom": {"La12": 2.266, "La3": 2.355, "La11": 2.482}, "bond_angles_degrees": [100.6, 114.2, 131.2], "iao_charge": -0.74, "iao_charge_in_the_clean_stack": -0.77}, {"atom": "O195", "bonds_angstrom": {"La16": 2.237, "La22": 2.309, "La3": 2.428}, "bond_angles_degrees": [101.8, 119.4, 136.9], "iao_charge": -0.69, "iao_charge_in_the_clean_stack": -0.72}, {"atom": "La9", "bonds_angstrom": {"O193": 2.242, "O52": 2.425, "O51": 2.482, "O188": 2.496, "O160": 2.679, "O182": 3.041, "O49": 3.072}, "iao_charge": 1.29, "iao_charge_in_the_clean_stack": 1.26}], "distances_across_the_defect_angstrom": {"Si118–Si119": 3.65}, "new_bonds_angstrom": {"La2–O160": 2.95, "La6–O176": 2.78, "La8–O81": 2.56, "La9–O188": 2.5, "La13–O184": 3.06, "La21–O52": 2.8, "La32–O86": 2.9, "Si118–O194": 1.68}, "broken_bonds_angstrom": {"La6–O188": 3.61, "La8–O168": 3.67, "La8–O195": 3.69, "La9–O83": 3.8, "La10–O195": 3.45, "La16–O87": 3.6, "La21–O159": 3.57, "La22–O137": 3.56, "La26–O52": 3.41, "La27–O55": 3.24, "La29–O194": 4.0, "La30–O176": 3.36, "La33–O58": 3.67}, "largest_move_of_a_host_atom_angstrom": {"within 5 Å": 1.54, "beyond": 1.31}, "hirshfeld_spins": {"Si119": 0.62}, "hyperfine_couplings_MHz": [{"atom": "Si119", "isotope": "Si-29", "isotropic": -1102.4, "principal_values": [-1217.4, -1045.2, -1044.7]}, {"atom": "O152", "isotope": "O-17", "isotropic": -90.9, "principal_values": [-104.5, -84.7, -83.7]}, {"atom": "O44", "isotope": "O-17", "isotropic": -66.4, "principal_values": [-89.6, -55.1, -54.4]}, {"atom": "O192", "isotope": "O-17", "isotropic": -50.0, "principal_values": [-75.6, -37.7, -36.6]}], "localised_orbitals": [{"eV": 0.69, "spin": "up", "filling": 1.0, "share_on_the_near_atoms": 0.96, "largest_shares": {"Si119": 0.57, "O44": 0.1, "O192": 0.1}}, {"eV": 3.99, "spin": "down", "filling": 0.0, "share_on_the_near_atoms": 0.92, "largest_shares": {"Si119": 0.51, "O192": 0.08, "O44": 0.08}}], "included_correction_for_periodic_images_eV": 0.02, "near_atoms_angstrom": {"Si119": [0.85, -0.21, -1.24], "O59": [0.65, -1.45, 1.53], "Si118": [-0.61, -0.62, 2.08], "O44": [-0.33, -1.05, -2.01], "O50": [-0.38, 0.95, 2.29], "O169": [-1.99, -0.87, 1.31], "O152": [1.01, 1.15, -2.08], "O192": [2.32, -0.93, -1.22], "O72": [-1.92, 1.06, -2.11], "Si96": [-1.59, -0.37, -2.79], "O68": [3.07, -0.75, 1.29], "Si104": [2.1, -1.49, 2.29], "O67": [0.84, 3.14, 1.21], "Si92": [0.39, 2.38, 2.58], "Si95": [3.59, -0.76, -0.23], "O171": [-2.26, 3.08, -0.45], "O194": [-0.86, -1.33, 3.58], "Si98": [-3.04, -1.99, 1.86], "O52": [-0.59, 3.18, 3.55], "O49": [0.09, -4.0, 3.27], "O182": [-3.17, 4.06, 1.84], "O160": [-1.59, -3.42, 5.07], "La9": [-1.93, 4.99, 4.45], "O154": [2.24, -5.22, 4.04], "O53": [5.17, -2.29, 4.76], "O193": [-0.46, 4.56, 6.09], "O51": [-3.78, 3.71, 5.49], "La32": [-3.85, -2.74, 6.04], "La6": [3.56, -3.81, 5.65], "O137": [2.32, -2.27, 7.03], "O188": [-4.2, -4.98, 4.59], "Si108": [-4.98, 4.62, 4.75], "O176": [4.64, 4.63, 5.57], "La22": [3.36, 1.01, 7.95], "O39": [2.22, -5.3, 7.05], "O56": [5.45, 1.66, 7.33], "O76": [5.3, -3.78, 7.21], "O81": [-3.13, 3.25, 8.87], "La16": [4.06, -2.73, 8.91], "O195": [4.4, -0.55, 9.3], "O132": [3.55, 2.5, 9.72], "O178": [-3.88, 0.71, 10.56], "La11": [1.72, 1.73, 11.05], "O66": [5.04, 4.89, 9.48], "La8": [-5.22, 2.73, 10.27], "La12": [2.4, -0.44, -12.12], "La3": [5.43, -0.6, 11.5], "O168": [3.56, 0.61, 12.28], "O153": [-5.31, 3.69, 12.34]}}, "higher_forms_without_the_electronic_search": {"r²SCAN": [{"eV_higher": 0.09, "net_spin_moment_mu_B": 1, "new_bonds_angstrom": {"La2–O160": 2.8, "La6–O176": 2.77, "La8–O81": 2.59, "La9–O188": 2.45, "La13–O184": 3.1, "La14–O176": 2.92, "La21–O52": 2.91, "La32–O86": 2.89, "Si118–O194": 1.68}, "broken_bonds_angstrom": {"La6–O188": 3.68, "La8–O168": 3.44, "La8–O195": 3.47, "La9–O83": 3.88, "La16–O87": 3.39, "La20–O73": 3.53, "La21–O159": 3.62, "La21–O169": 3.93, "La22–O137": 3.52, "La27–O55": 3.25, "La29–O194": 3.93, "La30–O176": 3.34, "La33–O58": 3.77}}]}}, {"charge": "0", "formation_energy_eV": {"HSE06": 5.09, "HISS": 5.52, "r²SCAN": 5.3}, "in_HSE06": {"net_spin_moment_mu_B": 0, "atoms": [{"atom": "Si118", "bonds_angstrom": {"O50": 1.627, "O169": 1.633, "O59": 1.634, "Si119": 2.403}, "bond_angles_degrees": [102.6, 104.3, 107.5, 107.9, 116.0, 117.7], "iao_charge": 1.35, "iao_charge_in_the_clean_stack": 1.82}, {"atom": "Si119", "bonds_angstrom": {"O152": 1.616, "O44": 1.639, "O192": 1.639, "Si118": 2.403}, "bond_angles_degrees": [104.7, 105.1, 105.2, 110.1, 114.9, 117.2], "iao_charge": 1.42, "iao_charge_in_the_clean_stack": 1.85}, {"atom": "La32", "bonds_angstrom": {"O87": 2.361, "O53": 2.382, "O76": 2.391, "O139": 2.4, "O160": 2.535, "O188": 2.616}, "iao_charge": 1.2, "iao_charge_in_the_clean_stack": 1.2}, {"atom": "O159", "bonds_angstrom": {"Si98": 1.64, "Si112": 1.723, "La21": 2.763}, "bond_angles_degrees": [107.1, 123.0, 127.7], "iao_charge": -0.9, "iao_charge_in_the_clean_stack": -0.9}], "distances_across_the_defect_angstrom": {"Si118–Si119": 2.4}, "new_bonds_angstrom": {"Si118–Si119": 2.4}, "broken_bonds_angstrom": {"La32–O159": 3.45}, "largest_move_of_a_host_atom_angstrom": {"within 5 Å": 0.44, "beyond": 0.25}, "included_correction_for_periodic_images_eV": 0.0, "near_atoms_angstrom": {"Si118": [-0.32, -0.08, 1.12], "Si119": [0.69, -0.2, -1.05], "O44": [-0.4, -1.0, -1.97], "O169": [-1.89, -0.49, 1.25], "O50": [-0.27, 1.37, 1.85], "O152": [0.94, 1.2, -1.83], "O59": [0.46, -1.14, 2.09], "O192": [2.17, -0.9, -0.96], "O72": [-1.99, 1.09, -2.08], "Si96": [-1.66, -0.33, -2.77], "O68": [2.93, -0.69, 1.49], "Si104": [1.99, -1.41, 2.55], "Si95": [3.49, -0.72, -0.01], "Si92": [0.76, 2.52, 2.4], "O67": [1.3, 3.36, 1.11], "Si98": [-2.84, -1.67, 1.86], "O171": [-2.41, 3.08, -0.42], "O159": [-3.65, -1.19, 3.2], "La21": [-1.91, 0.37, 4.68], "Si112": [-5.35, -1.23, 3.48], "O160": [-2.29, -4.29, 4.55], "O53": [5.31, -1.93, 4.88], "La32": [-3.99, -3.14, 6.03], "O188": [-5.48, -4.68, 4.53], "O87": [-4.0, -1.84, 8.0], "O139": [-2.67, -4.44, 7.56], "O76": [5.09, -3.97, 7.19]}}, "change of HSE06's formation energy in a cell of twice the area, eV": 0.0}, {"charge": "−1", "formation_energy_eV": {"HSE06": 9.78, "HISS": 10.78, "r²SCAN": 9.16}, "in_HSE06": {"net_spin_moment_mu_B": 1, "atoms": [{"atom": "Si118", "bonds_angstrom": {"O50": 1.679, "O59": 1.683, "O169": 1.791, "Si119": 2.502}, "bond_angles_degrees": [90.4, 93.4, 97.9, 103.5, 109.2, 154.2], "iao_charge": 0.99, "iao_charge_in_the_clean_stack": 1.82}, {"atom": "Si119", "bonds_angstrom": {"O152": 1.646, "O44": 1.677, "O192": 1.682, "Si118": 2.502}, "bond_angles_degrees": [99.3, 99.5, 103.5, 108.1, 120.7, 122.7], "iao_charge": 1.24, "iao_charge_in_the_clean_stack": 1.85}], "distances_across_the_defect_angstrom": {"Si118–Si119": 2.5}, "new_bonds_angstrom": {"La21–O169": 2.59, "Si118–Si119": 2.5}, "largest_move_of_a_host_atom_angstrom": {"within 5 Å": 0.43, "beyond": 0.24}, "hirshfeld_spins": {"Si118": 0.43, "Si119": 0.23, "O169": 0.09}, "hyperfine_couplings_MHz": [{"atom": "Si118", "isotope": "Si-29", "isotropic": -791.2, "principal_values": [-866.4, -759.4, -747.7]}, {"atom": "Si119", "isotope": "Si-29", "isotropic": -575.7, "principal_values": [-621.5, -554.9, -550.7]}, {"atom": "O169", "isotope": "O-17", "isotropic": -115.2, "principal_values": [-137.4, -104.8, -103.5]}, {"atom": "O192", "isotope": "O-17", "isotropic": -39.6, "principal_values": [-55.8, -32.0, -30.9]}], "localised_orbitals": [{"eV": -0.06, "spin": "down", "filling": 1.0, "share_on_the_near_atoms": 0.77, "largest_shares": {"Si118": 0.22, "Si119": 0.19, "O44": 0.1, "O59": 0.09}}, {"eV": 3.41, "spin": "up", "filling": 1.0, "share_on_the_near_atoms": 0.95, "largest_shares": {"Si118": 0.4, "Si119": 0.24, "O169": 0.1}}, {"eV": 5.72, "spin": "down", "filling": 0.0, "share_on_the_near_atoms": 0.35, "largest_shares": {"Si119": 0.08, "O169": 0.04, "La4": 0.03}}], "included_correction_for_periodic_images_eV": 0.1, "near_atoms_angstrom": {"Si118": [-0.56, -0.12, 1.12], "Si119": [0.79, -0.09, -0.98], "O44": [-0.28, -0.9, -2.0], "O59": [0.38, -1.21, 1.99], "O50": [-0.33, 1.33, 1.94], "O152": [1.02, 1.27, -1.88], "O192": [2.28, -0.87, -1.06], "O169": [-2.03, -0.44, 2.1], "O72": [-1.95, 1.17, -2.14], "Si96": [-1.55, -0.27, -2.76], "O68": [2.9, -0.74, 1.47], "Si104": [1.88, -1.43, 2.48], "Si92": [0.71, 2.48, 2.39], "Si95": [3.5, -0.7, -0.01], "O67": [1.25, 3.31, 1.08], "O171": [-2.4, 3.08, -0.37], "Si98": [-2.92, -1.78, 2.19]}}, "higher_forms_without_the_electronic_search": {"r²SCAN": [{"eV_higher": 0.34, "net_spin_moment_mu_B": 1, "new_bonds_angstrom": {"Si118–Si119": 2.38}, "broken_bonds_angstrom": {"La21–O169": 3.83}}]}}, {"charge": "−2", "formation_energy_eV": {"HSE06": 14.32, "HISS": 15.97}, "in_HSE06": {"net_spin_moment_mu_B": 0, "atoms": [{"atom": "Si118", "bonds_angstrom": {"O59": 1.735, "O50": 1.753, "Si119": 2.461}, "bond_angles_degrees": [94.8, 99.0, 108.4], "iao_charge": 0.51, "iao_charge_in_the_clean_stack": 1.82}, {"atom": "Si119", "bonds_angstrom": {"O152": 1.655, "O192": 1.69, "O44": 1.698, "Si118": 2.461}, "bond_angles_degrees": [95.6, 97.4, 102.9, 108.2, 121.7, 125.9], "iao_charge": 1.19, "iao_charge_in_the_clean_stack": 1.85}, {"atom": "La21", "bonds_angstrom": {"O169": 2.19, "O86": 2.224, "O170": 2.536, "O83": 2.677, "O75": 2.807, "O194": 2.838, "O50": 3.086}, "iao_charge": 1.24, "iao_charge_in_the_clean_stack": 1.21}, {"atom": "O159", "bonds_angstrom": {"Si98": 1.659, "Si112": 1.678, "La32": 2.583}, "bond_angles_degrees": [97.5, 119.4, 141.6], "iao_charge": -0.89, "iao_charge_in_the_clean_stack": -0.9}, {"atom": "O169", "bonds_angstrom": {"Si98": 1.573, "La21": 2.19}, "bond_angles_degrees": [127.6], "iao_charge": -0.81, "iao_charge_in_the_clean_stack": -0.91}], "distances_across_the_defect_angstrom": {"Si118–Si119": 2.46}, "new_bonds_angstrom": {"La2–O160": 3.01, "La21–O169": 2.19, "Si118–Si119": 2.46}, "broken_bonds_angstrom": {"La21–O159": 3.48, "Si118–O169": 2.5}, "largest_move_of_a_host_atom_angstrom": {"within 5 Å": 1.01, "beyond": 0.72}, "localised_orbitals": [{"eV": 0.21, "spin": "both", "filling": 1.0, "share_on_the_near_atoms": 0.67, "largest_shares": {"Si118": 0.18, "Si119": 0.13, "O44": 0.09, "O59": 0.09}}, {"eV": 3.57, "spin": "both", "filling": 1.0, "share_on_the_near_atoms": 0.94, "largest_shares": {"Si118": 0.49, "Si119": 0.19}}], "included_correction_for_periodic_images_eV": 0.36, "near_atoms_angstrom": {"Si118": [-0.57, -0.19, 0.87], "Si119": [0.93, -0.09, -1.08], "O50": [-0.24, 1.19, 1.9], "O59": [0.32, -1.31, 1.85], "O44": [-0.86, -2.15], "O152": [1.14, 1.3, -1.94], "O192": [2.44, -0.84, -1.2], "O72": [-1.89, 1.21, -2.16], "Si96": [-1.47, -0.23, -2.79], "O68": [2.86, -0.82, 1.39], "Si104": [1.8, -1.46, 2.41], "Si92": [0.68, 2.4, 2.37], "O169": [-2.34, -0.4, 2.63], "Si95": [3.56, -0.73, -0.05], "O67": [1.22, 3.3, 1.11], "O171": [-2.38, 3.1, -0.35], "Si98": [-3.02, -1.81, 2.45], "La21": [-1.77, 0.57, 4.5], "O83": [-3.42, 2.37, 3.4], "O194": [-0.77, -2.04, 4.94], "O170": [0.62, 0.83, 5.31], "O159": [-4.0, -1.99, 3.77], "Si112": [5.39, -1.51, 3.67], "O86": [-3.66, 0.54, 5.69], "O75": [-1.4, 0.4, 7.28], "La32": [-4.17, -3.26, 6.01]}}}], "to_add_to_HSE06's_formation_energies_eV": {"with O from amorphous SiO₂ that is in equilibrium with the element Si": -4.29}, "charges_tried_and_not_held": {"r²SCAN": {"−2": "an electron lay in the stack's own empty states, wholly or in part"}}, "agreement_of_the_functionals": {"formation_energies_of_one_sign": "4 of 5"}, "run_times": ["r²SCAN relaxation in our DFT code, 16 runs (194 to 195 atoms): 94 to 2,038 s each on 16 vCPUs (AMD EPYC, AMD EPYC 9755, Intel Xeon, Intel Xeon 6975P-C, Intel Xeon Platinum 8375C).", "search of the defect's forms with the learned potential PET-MAD, 2 runs (194 atoms): 165 to 189 s each on 16 vCPUs (AMD EPYC, Intel Xeon).", "r²SCAN single point with a search for lower states in our DFT code, 4 runs (194 to 195 atoms): 114 to 261 s each on 16 vCPUs (AMD EPYC, Intel Xeon).", "r²SCAN rough single points on the proposed forms in our DFT code, 4 runs (194 atoms): 61 to 247 s each on 16 vCPUs (Intel Xeon, Intel Xeon Platinum 8488C).", "relaxations with a learned potential, and not DFT, 7 runs (194 atoms): 5 to 12 s each on one shared H100.", "r²SCAN relaxation in our DFT code, 3 runs (194 to 195 atoms): 19 to 20 s each on one H100.", "r²SCAN single point with a search for lower states in our DFT code (194 atoms): 14 s on one H100.", "HSE06 relaxation in our DFT code (195 atoms): 438 s on 16 vCPUs (AMD EPYC).", "HSE06 single point with a search for lower states in our DFT code (195 atoms): 28 s on one H200.", "HSE06 relaxation in our DFT code, 11 runs (194 to 390 atoms): 21 to 130 s each on one H100.", "HSE06 single point with a search for lower states in our DFT code, 9 runs (194 atoms): 30 to 99 s each on one H100.", "HISS single point with a search for lower states in our DFT code, 5 runs (194 atoms): 43 to 52 s each on one H100.", "HISS single point with a search for lower states in our DFT code (195 atoms): 43 s on one H200.", "TASK single point with a search for lower states in our DFT code, 5 runs (194 atoms): 12 to 15 s each on one H100.", "TASK single point with a search for lower states in our DFT code (195 atoms): 116 s on 16 vCPUs (AMD EPYC)."]}